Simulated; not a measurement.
{"formula": "SrCu2Bi2", "space_group": "P2_1/m", "property": "electric field gradients and quadrupole couplings", "method": {"name": "r²SCAN+rVV10", "program": "dft", "known_error": "In our tests on 74 crystals, 83 quadrupole couplings of various elements lay typically 10% from the measured ones, and within 25% four times in five, though small ones can be far off."}, "notes": ["The gradients are for atoms at rest. Vzz is the tensor's principal value of largest size. A coupling is the size of eQVzz/h, for the isotope's tabulated quadrupole moment Q (Stone, IAEA, INDC(NDS)-0833, 2021, and for Bi arXiv:2503.19488). A site's number counts its element's sites in the structure's order. The gradients are calculated with harder PAW data than usual, which can change the gradients at elements other than Bi by about a tenth.", "Spin–orbit coupling is left out, which can move the gradients at and beside Bi. In our tests it moved some heavy elements' by next to nothing, and Bi's in Bi₂Se₃ by over half.", "At Sr, Cu1 and Cu2, a coarser mesh of k-points may change the gradient by up to a quarter, or by 0.04 × 10²¹ V/m² where it is small."], "values": {"sites": {"Sr": {"Vzz_1e21_V_per_m2": 1.14, "asymmetry": 0.24, "isotope": "87Sr", "quadrupole_coupling_size_MHz": 8.41, "highest_NQR_line_MHz": 1.4}, "Cu1": {"Vzz_1e21_V_per_m2": -2.32, "asymmetry": 0.26, "isotope": "63Cu", "quadrupole_coupling_size_MHz": 12.4, "highest_NQR_line_MHz": 6.25}, "Cu2": {"Vzz_1e21_V_per_m2": 1.11, "asymmetry": 0.2, "isotope": "63Cu", "quadrupole_coupling_size_MHz": 5.93, "highest_NQR_line_MHz": 2.98}, "Bi1": {"Vzz_1e21_V_per_m2": -9.58, "asymmetry": 0.51, "Vzz_axis": "along a", "isotope": "209Bi", "quadrupole_coupling_size_MHz": 97.7, "highest_NQR_line_MHz": 15.9}, "Bi2": {"Vzz_1e21_V_per_m2": -55.0, "asymmetry": 0.22, "Vzz_axis": "along c", "isotope": "209Bi", "quadrupole_coupling_size_MHz": 561, "highest_NQR_line_MHz": 93.2}}}, "structure": {"cell": {"a": 4.762, "b": 4.584, "c": 11.006, "beta": 91.22}, "sites": [["Sr", "2e", 0.2236, 0.25, 0.2383], ["Cu", "2e", 0.2513, 0.25, 0.637], ["Cu", "2e", 0.8308, 0.25, 0.9992], ["Bi", "2e", 0.3084, 0.25, 0.8751], ["Bi", "2e", 0.7479, 0.25, 0.5019]], "relaxed_in": "r²SCAN+rVV10", "starting_structure": "a calculated one from the Alexandria database"}, "ground_state": {"method": "r²SCAN+rVV10", "program": "dft", "energy_above_hull_meV_per_atom": 107, "magnetic_order": "none"}, "notes_on_the_results": {"notes": ["By Löwdin's projections, Bi1's p orbital along the axis of Vzz holds 1.35 electrons, and the two across it 1.30 each on average; Bi2's p orbital along the axis of Vzz holds 1.38 electrons, and the two across it 1.08 each on average. These counts move charge from anions to cations, so they compare only between sites with like neighbours, and to about 0.03 electron. In our tests such counts followed large changes of a gradient, but not always those of about 10%."]}, "run_times": {"this_property": ["r²SCAN+rVV10 single point with electric field gradients, 2 runs (10 atoms, 800 eV cutoff): 1.9 min (1,620 k-points) and 2.1 min (756 k-points) on 16 vCPUs.", "r²SCAN+rVV10 single point (10 atoms, 384 k-points): 20 s on 16 vCPUs (AMD EPYC).", "Together these used 68 vCPU-minutes."]}}